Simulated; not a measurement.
{"material": "amorphous SiO₂/largely crystalline HfO₂ with an oxide layer of 75% Ti and 25% Mg", "family": "dipole layers between amorphous silica and largely crystalline hafnia", "design": {"dopant": "Mg", "codopant": "Ti", "share": 75}, "added_cations_1e14_per_cm2": {"Mg": 1.81, "Ti": 5.44}, "method": "Learned potentials made this structure. NEP89 quenched the two films, and PET-MAD relaxed them, and then, with every mass set to 25 u, melted the middle of the stack at 5000 K, held it at 3200 K for 4.5 ps, cooled it to 1400 K in 9 ps and then to 100 K, and relaxed it. r²SCAN at 500 eV (PAW, Γ point, dipole correction) then relaxed it for up to 12 steps, towards 0.12 eV/Å. Atoms tagged 0 stayed where the potentials put them, and those tagged 2 moved as one body. The undoped stacks' and crystalline oxides' values were calculated beforehand in the DFT code, with the same PAW files. A threshold shift is the vacuum step of a blank, which is the same stack with a layer of HfO₂, less this stack's.", "check_against_measurements": "This method missed its check: for six elements, differences between mean shifts were 0.32 V off, where 0.25 was allowed and predicting no change gives 0.44. That supports a large change's direction, and not its size. The other quantities are unchecked. Measured with Ti alone, in other stacks: about +0.25 V for 1 nm of its oxide (Maeng et al., Applied Physics Letters 96, 082905, 2010).", "limits": "There is no silicon channel, gate metal or fixed charge, and the layer was put at the interface by hand. The potentials have no explicit long-range electrostatics. PET-MAD's energies favour large dipoles more than r²SCAN's do, so it probably exaggerates differences between layers. The slab's free faces can set its gap. The melt's height is fixed by an assumed volume for each oxide, which the added thickness mostly repeats.", "note": "This is one small glass. Its step scatters from glass to glass by 0.6 to 1.2 V, depending on the layer, so only the mean of many is a prediction. A state's shares are as the DFT code divides it among the atoms, and another division would give other shares.", "zero_of_the_shifts": "The blank only adds HfO₂ to HfO₂, which should shift nothing, yet its vacuum step lies 0.26 ± 0.05 V from that of the stack with no layer, for an unknown cause. So the zero of these shifts is unsure by about that much, and those from the blank were mostly more negative than the measured ones. This layer's mean shift is negative from the blank and positive from the stack with no layer, so the calculation doesn't show which way it moves a threshold.", "threshold_shift_of_all_cells_V": {"mean": -0.209, "standard_error": 0.064, "cells": 125, "mean_from_the_stack_with_no_layer": 0.057}, "r2SCAN": {"vacuum_step_hafnia_less_silica_eV": 0.737, "slab_gap_eV": 2.672, "highest_filled_state_shares": {"O": 0.94, "Si": 0.0, "Hf": 0.06, "Ti": 0.0, "Mg": 0.0}, "lowest_empty_state_shares": {"O": 0.19, "Si": 0.01, "Hf": 0.0, "Ti": 0.8, "Mg": 0.0}, "threshold_shift_V": -2.076, "largest_force_left_eV_per_angstrom": 0.113, "dopants": {"Mg": {"effective_coordination_number": 4.34, "oxygen_bond_angstrom": 2.06, "share_of_its_oxygens_on_Si": 0.14, "share_of_its_oxygens_on_Hf": 0.57}, "Ti": {"effective_coordination_number": 4.39, "oxygen_bond_angstrom": 1.874, "share_of_its_oxygens_on_Si": 0.52, "share_of_its_oxygens_on_Hf": 0.3}}, "Si_O_Si_bridges": 39, "oxygens_on_one_Si": 17, "O_O_bonds": 0}, "structure_from_the_learned_potentials": {"cell_angstrom": [10.5, 10.5, 29.0], "elements": "O Si O O O O Si O O O Si O O O Si O O Si O Si O Si O O O Si O Si Si O Si Si O O O O Si O O O O O Si O O O O O Si Si Si Si O O O O O O O O Si O O Si Si Si O O Si O Si O Hf O O O Hf Hf Hf O O O Hf Hf O O O Hf Hf O O Hf O O O O Hf O O Hf Hf Hf O O O O O O Hf O Hf O O O O O Hf O Hf Hf O Hf O Hf O O O O O O Hf O Hf O O O O O Hf Hf O O O O Ti O O Ti O Mg O O Mg Ti O O Ti O O O Ti Ti O O O O", "tags": "1010111101100101101110101000101111011100001000010010101001000001011011002222222111221221121211111221122211222111212121212121212122112212121112111111111111111111111111", "positions_angstrom": [[0.988, 4.35, 14.049], [9.276, 6.598, 8.865], [1.295, 10.286, 10.292], [2.996, 5.014, 5.148], [8.079, 3.347, 10.312], [9.194, 0.925, 10.628], [9.693, 6.682, 14.962], [10.237, 2.541, 16.299], [1.563, 6.036, 6.879], [8.67, 6.045, 10.269], [10.036, 4.092, 13.497], [9.256, 2.443, 7.433], [2.486, 1.594, 8.873], [7.819, 1.355, 15.399], [8.118, 1.306, 7.322], [9.454, 2.604, 13.824], [3.723, 5.731, 11.962], [5.619, 5.34, 8.419], [3.795, 0.881, 10.973], [2.793, 0.241, 9.936], [9.088, 5.311, 14.162], [3.418, 9.474, 7.402], [4.735, 3.221, 11.762], [8.483, 7.932, 8.347], [4.884, 1.038, 13.243], [4.455, 5.193, 5.851], [5.246, 6.572, 5.489], [1.819, 4.564, 6.216], [2.636, 8.016, 16.71], [4.248, 5.209, 7.509], [5.038, 1.608, 11.769], [1.643, 2.964, 9.803], [10.014, 0.198, 15.147], [9.867, 4.358, 11.899], [0.328, 7.123, 8.812], [5.228, 5.136, 9.954], [9.402, 1.729, 15.222], [2.816, 3.965, 10.181], [0.644, 3.569, 8.72], [4.739, 2.2, 7.565], [10.146, 8.079, 6.438], [4.772, 8.794, 6.826], [0.203, 0.674, 11.212], [6.522, 4.073, 7.9], [7.016, 1.912, 6.288], [3.622, 9.763, 9.005], [6.17, 6.789, 7.947], [6.517, 1.347, 11.153], [5.922, 2.996, 6.809], [5.887, 7.631, 6.574], [7.802, 1.743, 10.241], [8.675, 8.676, 6.921], [3.706, 8.218, 13.031], [8.685, 10.321, 6.97], [0.986, 2.147, 11.013], [0.257, 4.085, 6.112], [2.465, 3.141, 6.737], [0.084, 7.805, 14.169], [2.119, 8.528, 7.255], [7.323, 1.287, 8.736], [10.026, 3.853, 7.566], [3.101, 0.407, 6.669], [5.366, 3.873, 5.549], [4.014, 6.623, 13.324], [0.922, 7.451, 7.318], [8.434, 4.696, 11.193], [3.29, 5.818, 14.511], [9.201, 5.213, 7.966], [4.139, 4.532, 11.007], [3.957, 6.063, 20.175], [3.167, 1.871, 7.417], [7.318, 8.254, 6.084], [9.692, 2.473, 22.322], [8.337, 9.477, 23.783], [3.086, 5.973, 23.793], [8.336, 5.973, 23.784], [9.704, 5.972, 22.316], [7.035, 4.221, 23.422], [9.704, 9.474, 22.314], [9.4, 6.028, 20.116], [4.674, 0.386, 15.551], [6.153, 7.582, 18.363], [1.79, 7.723, 23.422], [7.041, 7.724, 23.414], [9.417, 4.22, 18.307], [8.278, 0.737, 21.832], [5.887, 2.475, 23.85], [0.126, 2.54, 18.341], [7.778, 7.473, 19.801], [3.028, 4.216, 21.841], [4.119, 0.795, 18.231], [1.782, 0.725, 23.43], [9.472, 2.397, 20.147], [5.955, 4.08, 14.663], [6.864, 5.787, 20.106], [4.197, 9.494, 20.243], [5.35, 9.419, 18.613], [0.634, 2.473, 23.852], [5.557, 4.221, 22.038], [5.48, 2.414, 18.664], [2.909, 4.34, 19.596], [4.452, 5.974, 22.32], [0.308, 4.221, 22.039], [5.896, 5.978, 23.842], [4.172, 2.535, 20.202], [6.939, 2.416, 20.019], [3.04, 7.726, 21.838], [5.556, 0.727, 22.038], [4.44, 2.475, 22.329], [1.675, 2.603, 19.793], [2.746, 0.862, 19.746], [1.532, 5.778, 19.82], [5.897, 9.472, 23.844], [6.528, 9.291, 16.511], [5.567, 7.725, 22.026], [1.52, 0.873, 17.93], [7.035, 0.726, 23.421], [6.907, 9.437, 19.92], [4.451, 9.475, 22.322], [0.338, 9.686, 18.405], [3.078, 2.476, 23.81], [2.566, 7.619, 19.821], [8.279, 4.214, 21.834], [8.021, 4.229, 19.767], [0.645, 5.977, 23.846], [1.659, 9.683, 19.927], [3.086, 9.476, 23.794], [4.284, 4.123, 18.014], [0.308, 0.728, 22.039], [3.027, 0.737, 21.843], [2.046, 4.726, 15.705], [1.449, 4.2, 17.773], [1.783, 4.22, 23.429], [8.328, 2.475, 23.801], [0.782, 7.758, 18.695], [0.319, 7.724, 22.029], [5.606, 2.429, 16.515], [8.292, 7.726, 21.828], [8.158, 0.638, 19.736], [0.125, 5.882, 18.294], [9.477, 9.512, 20.099], [0.644, 9.471, 23.845], [6.359, 6.006, 16.144], [8.674, 7.389, 17.904], [5.664, 4.392, 16.709], [3.046, 2.984, 15.599], [0.004, 6.001, 16.175], [6.414, 0.667, 16.254], [0.217, 10.424, 12.614], [2.926, 1.169, 16.494], [2.287, 10.419, 14.388], [3.709, 8.445, 15.563], [4.69, 2.468, 14.638], [7.206, 7.573, 16.781], [3.448, 8.423, 18.099], [9.438, 0.715, 18.164], [3.896, 9.671, 14.239], [7.312, 4.962, 12.314], [5.643, 6.654, 13.553], [6.829, 3.998, 17.992], [0.591, 9.606, 14.298], [6.892, 5.511, 14.09], [1.309, 8.987, 16.474], [8.223, 7.339, 15.161], [6.63, 0.698, 18.152], [2.408, 6.438, 16.907]]}, "structure_after_r2SCAN": {"cell_angstrom": [10.5, 10.5, 29.0], "elements": "O Si O O O O Si O O O Si O O O Si O O Si O Si O Si O O O Si O Si Si O Si Si O O O O Si O O O O O Si O O O O O Si Si Si Si O O O O O O O O Si O O Si Si Si O O Si O Si O Hf O O O Hf Hf Hf O O O Hf Hf O O O Hf Hf O O Hf O O O O Hf O O Hf Hf Hf O O O O O O Hf O Hf O O O O O Hf O Hf Hf O Hf O Hf O O O O O O Hf O Hf O O O O O Hf Hf O O O O Ti O O Ti O Mg O O Mg Ti O O Ti O O O Ti Ti O O O O", "tags": "1010111101100101101110101000101111011100001000010010101001000001011011002222222111221221121211111221122211222111212121212121212122112212121112111111111111111111111111", "positions_angstrom": [[1.149, 4.648, 13.981], [9.276, 6.598, 8.865], [1.356, 10.328, 10.365], [2.996, 5.014, 5.148], [8.2, 3.38, 10.279], [9.248, 0.948, 10.583], [9.823, 6.915, 14.894], [10.346, 2.902, 16.279], [1.563, 6.036, 6.879], [8.66, 6.077, 10.253], [10.201, 4.323, 13.446], [9.256, 2.443, 7.433], [2.486, 1.594, 8.873], [7.951, 1.724, 15.376], [8.118, 1.306, 7.322], [9.656, 2.829, 13.787], [3.763, 5.881, 11.936], [5.619, 5.34, 8.419], [3.896, 0.96, 10.92], [2.843, 0.269, 9.966], [9.235, 5.548, 14.072], [3.418, 9.474, 7.402], [4.726, 3.321, 11.768], [8.483, 7.932, 8.347], [4.964, 1.185, 13.235], [4.455, 5.193, 5.851], [5.246, 6.572, 5.489], [1.819, 4.564, 6.216], [2.775, 8.332, 16.666], [4.248, 5.209, 7.509], [5.092, 1.724, 11.756], [1.656, 3.018, 9.822], [10.164, 0.493, 15.209], [10.003, 4.499, 11.832], [0.328, 7.123, 8.812], [5.235, 5.164, 9.946], [9.551, 2.021, 15.223], [2.816, 4.046, 10.174], [0.644, 3.569, 8.72], [4.739, 2.2, 7.565], [10.146, 8.079, 6.438], [4.772, 8.794, 6.826], [0.239, 0.731, 11.254], [6.522, 4.073, 7.9], [7.016, 1.912, 6.288], [3.622, 9.763, 9.005], [6.17, 6.789, 7.947], [6.574, 1.472, 11.151], [5.922, 2.996, 6.809], [5.887, 7.631, 6.574], [7.867, 1.786, 10.226], [8.675, 8.676, 6.921], [3.857, 8.426, 12.987], [8.685, 10.321, 6.97], [1.021, 2.201, 11.027], [0.257, 4.085, 6.112], [2.465, 3.141, 6.737], [0.255, 8.029, 14.148], [2.119, 8.528, 7.255], [7.323, 1.287, 8.736], [10.026, 3.853, 7.566], [3.101, 0.407, 6.669], [5.366, 3.873, 5.549], [4.149, 6.832, 13.266], [0.922, 7.451, 7.318], [8.518, 4.727, 11.193], [3.477, 6.065, 14.501], [9.201, 5.213, 7.966], [4.132, 4.635, 11.023], [4.057, 6.45, 20.116], [3.167, 1.871, 7.417], [7.318, 8.254, 6.084], [9.802, 2.869, 22.285], [8.448, 9.873, 23.746], [3.197, 6.369, 23.756], [8.447, 6.368, 23.747], [9.815, 6.368, 22.278], [7.146, 4.616, 23.384], [9.815, 9.87, 22.277], [9.512, 6.435, 20.064], [4.76, 0.675, 15.561], [6.278, 7.985, 18.252], [1.9, 8.118, 23.385], [7.152, 8.119, 23.377], [9.543, 4.596, 18.291], [8.389, 1.133, 21.795], [5.998, 2.871, 23.813], [0.236, 2.909, 18.325], [7.911, 7.865, 19.749], [3.139, 4.611, 21.804], [4.232, 1.158, 18.217], [1.893, 1.121, 23.392], [9.577, 2.771, 20.109], [6.046, 4.353, 14.623], [6.979, 6.189, 20.021], [4.301, 9.88, 20.201], [5.441, 9.789, 18.6], [0.745, 2.869, 23.815], [5.668, 4.617, 22.0], [5.592, 2.776, 18.616], [3.025, 4.715, 19.55], [4.563, 6.369, 22.283], [0.419, 4.616, 22.002], [6.007, 6.374, 23.805], [4.287, 2.926, 20.151], [7.047, 2.791, 19.963], [3.152, 8.121, 21.801], [5.667, 1.123, 22.001], [4.551, 2.87, 22.292], [1.784, 2.974, 19.767], [2.851, 1.237, 19.731], [1.636, 6.145, 19.774], [6.008, 9.868, 23.807], [6.778, 9.638, 16.333], [5.678, 8.121, 21.989], [1.626, 1.217, 17.91], [7.146, 1.122, 23.384], [7.004, 9.809, 19.887], [4.562, 9.871, 22.285], [0.437, 10.053, 18.41], [3.189, 2.872, 23.773], [2.658, 7.981, 19.801], [8.39, 4.61, 21.796], [8.125, 4.616, 19.73], [0.756, 6.373, 23.809], [1.755, 10.054, 19.914], [3.196, 9.872, 23.757], [4.399, 4.478, 17.946], [0.419, 1.123, 22.002], [3.138, 1.133, 21.806], [2.156, 5.018, 15.686], [1.58, 4.542, 17.742], [1.894, 4.616, 23.392], [8.439, 2.871, 23.764], [0.907, 8.133, 18.615], [0.43, 8.12, 21.992], [5.703, 2.753, 16.468], [8.402, 8.121, 21.791], [8.254, 1.02, 19.702], [0.247, 6.251, 18.249], [9.577, 9.877, 20.052], [0.755, 9.866, 23.808], [6.469, 6.325, 16.039], [8.804, 7.756, 17.828], [5.779, 4.72, 16.647], [3.129, 3.261, 15.566], [0.12, 6.246, 16.122], [6.54, 0.984, 16.212], [0.22, 10.562, 12.674], [3.064, 1.486, 16.515], [2.424, 10.614, 14.235], [3.888, 8.721, 15.542], [4.772, 2.724, 14.613], [7.338, 7.908, 16.702], [3.537, 8.784, 18.067], [9.535, 1.09, 18.139], [4.048, 9.918, 14.193], [7.416, 4.964, 12.316], [5.793, 6.83, 13.375], [6.954, 4.347, 17.924], [0.727, 9.822, 14.402], [7.022, 5.736, 14.041], [1.459, 9.312, 16.367], [8.361, 7.574, 15.071], [6.731, 1.034, 18.1], [2.512, 6.763, 16.863]]}, "run_times": ["melt and quench of 2 cells with the learned potential PET-MAD, 64 runs (166 atoms): 2,293 to 5,733 s each on 4 vCPUs (AMD EPYC, Intel Xeon).", "r²SCAN relaxation, 127 runs (166 atoms): 90 to 1,188 s each on 16 vCPUs (AMD EPYC, Intel Xeon).", "HSE06 single point, 4 runs (166 atoms): 429 to 590 s each on 16 vCPUs (AMD EPYC)."]}